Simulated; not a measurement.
{"formula": "Zr6Rh7Al16", "space_group": "Fm-3m", "property": "electric field gradients and quadrupole couplings", "method": {"name": "r²SCAN", "program": "dft", "known_error": "In our tests on 74 crystals, none a known magnet or with a U, 83 quadrupole couplings lay typically 10% from the measured ones, but small ones can be far off, and in four salts with nearly degenerate d orbitals Fe's Mössbauer splittings were mostly 1.6 to 3 times too large."}, "notes": ["The gradients are for atoms at rest. Vzz is the tensor's principal value of largest size. A coupling is the size of eQVzz/h, for the isotope's tabulated quadrupole moment Q (Stone, IAEA, INDC(NDS)-0833, 2021). A site's number counts its element's sites in the structure's order.", "The gradients are those of the magnetic state, whose order, uneven filling of the orbitals or slight distortion can give a site a gradient or an asymmetry that the structure's symmetry forbids. Where it makes a site's atoms differ, the largest is given. An NQR line leaves out the hyperfine field of that order, which would split it."], "caution": "Some of these results are doubtful; see the notes after them.", "values": {"sites": {"Zr": {"Vzz_1e21_V_per_m2": 9.1, "asymmetry": 0.0, "isotope": "91Zr", "quadrupole_coupling_size_MHz": 38.7, "highest_NQR_line_MHz": 11.6}, "Rh1": {"Vzz_1e21_V_per_m2": 0.0}, "Rh2": {"Vzz_1e21_V_per_m2": -7.17, "asymmetry": 0.3}, "Al1": {"Vzz_1e21_V_per_m2": -0.16, "asymmetry": 0.0, "Vzz_axis": "along ⟨111⟩ (towards a neighbouring Rh)", "isotope": "27Al", "quadrupole_coupling_size_MHz": 0.574, "highest_NQR_line_MHz": 0.172}, "Al2": {"Vzz_1e21_V_per_m2": 1.84, "asymmetry": 0.0, "Vzz_axis": "along ⟨111⟩", "isotope": "27Al", "quadrupole_coupling_size_MHz": 6.5, "highest_NQR_line_MHz": 1.95}}}, "structure": {"cell": {"a": 12.273}, "sites": [["Zr", "24e", 0.3102, 0, 0], ["Rh", "4a", 0, 0, 0], ["Rh", "24d", 0, 0.25, 0.25], ["Al", "32f", 0.1195, 0.1195, 0.1195], ["Al", "32f", 0.3355, 0.3355, 0.3355]], "relaxed_in": "r²SCAN", "starting_structure": "a calculated one from the Materials Project"}, "ground_state": {"method": "r²SCAN", "program": "dft", "energy_above_hull_meV_per_atom": 0, "magnetic_order": "ferromagnetic", "kind_of_order_is_decided_in_this_method": false}, "notes_on_the_results": {"notes": ["By Löwdin's projections, Al1's p orbital along the axis of Vzz holds 0.72 electrons, and the two across it 0.77 each on average; Al2's p orbital along the axis of Vzz holds 0.75 electrons, and the two across it 0.79 each on average. These counts move charge from anions to cations, so they compare only between sites with like neighbours, and to about 0.03 electron. In our tests an imbalance of under 0.2 electron followed the gradient poorly.", "At Zr and Rh2, a coarser mesh of k-points may change the gradient by up to a quarter, or by 0.04 × 10²¹ V/m² where it is small.", "The remaining notes are on the crystal's structure and ground state.", "The magnetic order is undecided, since a rougher run with opposed spins, which are slight within the atomic spheres, ended near or below parallel spins and wasn't followed up. DFT often gives a metal weak moments that the real one lacks, so this one's may not be real."]}, "run_times": {"this_property": ["r²SCAN single point with electric field gradients, 2 runs (29 atoms, spin-polarised): 26 s (5×5×5 k-mesh) and 31 s (6×6×6 k-mesh) on 16 vCPUs (AMD EPYC).", "r²SCAN single point (29 atoms, 6×6×6 k-mesh, spin-polarised): 48 s on 16 vCPUs (AMD EPYC).", "Together these used 28 vCPU-minutes."]}}